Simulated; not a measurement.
{"series": "Responses to fields and strains: Wurtzites with 8 Cd on cation sites, in a cell of 48 formula units, stress-free", "what_changes": "the host", "about": "These values are gathered from the members' own records, and the series may have further members that aren't given here. A pair of members is compared in the methods that have both. The methods disagree on it if two put it in opposite orders, each by more than any stated margin, and it's otherwise too close to tell if one is within that margin. Signs are counted likewise. A percentage is null where the mean size is within the margin. Agreement between methods doesn't show that they're right.", "quantities": [{"quantity": "the wurtzite phase's static permittivity along c", "methods_and_checks": [{"for": ["ZnO"], "about": "DFT, for one domain at 0 K, from structures that the learned potential PET-MAD proposed. Each functional has its own relaxations. Against measurements, the static permittivity of stress-free cells in r²SCAN+rVV10 had errors of +12 to +18% (2 values) in ZnO and its alloys."}, {"for": ["ZnS"], "about": "DFT, for one domain at 0 K, from structures that the learned potential PET-MAD proposed. Each functional has its own relaxations. This quantity wasn't checked against measurements in BeO or ZnS."}], "members": [{"member": "ZnO", "note": "Its own record lists a doubt. In PBEsol and LDA the wurtzite phase's gap is under 0.6 eV, where a functional's error in the gap can weigh heavily on the responses.", "r²SCAN+rVV10": 10.21, "r²SCAN": 10.32, "PBEsol": 11.97, "LDA": 11.18, "HSE06": 9.49}, {"member": "ZnS", "r²SCAN+rVV10": 8.82, "r²SCAN": 8.96, "PBEsol": 9.43, "LDA": 9.21, "HSE06": 8.78}], "agreement": {"margin": 0.05, "all methods": {"on_each_member's_sign": {"agree": 2, "disagree": 0}, "on_each_pair's_order": {"agree": 1, "disagree": 0}}, "r²SCAN against r²SCAN+rVV10": {"on_each_member's_sign": {"agree": 2, "disagree": 0}, "on_each_pair's_order": {"agree": 1, "disagree": 0}, "mean_difference": 0.125, "mean_absolute_difference_as_percent_of_the_mean_size": 1.3, "mean_absolute_difference_in_changes_between_members_as_percent_of_their_mean_size": 2.2}, "PBEsol against r²SCAN+rVV10": {"on_each_member's_sign": {"agree": 2, "disagree": 0}, "on_each_pair's_order": {"agree": 1, "disagree": 0}, "mean_difference": 1.18, "mean_absolute_difference_as_percent_of_the_mean_size": 12.5, "mean_absolute_difference_in_changes_between_members_as_percent_of_their_mean_size": 82.7}, "LDA against r²SCAN+rVV10": {"on_each_member's_sign": {"agree": 2, "disagree": 0}, "on_each_pair's_order": {"agree": 1, "disagree": 0}, "mean_difference": 0.68, "mean_absolute_difference_as_percent_of_the_mean_size": 7.1, "mean_absolute_difference_in_changes_between_members_as_percent_of_their_mean_size": 41.7}, "HSE06 against r²SCAN+rVV10": {"on_each_member's_sign": {"agree": 2, "disagree": 0}, "on_each_pair's_order": {"agree": 1, "disagree": 0}, "mean_difference": -0.38, "mean_absolute_difference_as_percent_of_the_mean_size": 4.0, "mean_absolute_difference_in_changes_between_members_as_percent_of_their_mean_size": 48.9}}}, {"quantity": "the wurtzite phase's e33, in C/m²", "methods_and_checks": [{"for": ["ZnO"], "about": "DFT, for one domain at 0 K, from structures that the learned potential PET-MAD proposed. Each functional has its own relaxations. Against measurements, the constants e of stress-free cells in r²SCAN+rVV10 had errors of +9 to +43% (3 values) in ZnO and its alloys."}, {"for": ["ZnS"], "about": "DFT, for one domain at 0 K, from structures that the learned potential PET-MAD proposed. Each functional has its own relaxations. This quantity wasn't checked against measurements in BeO or ZnS."}], "members": [{"member": "ZnO", "note": "Its own record lists a doubt. In PBEsol and LDA the wurtzite phase's gap is under 0.6 eV, where a functional's error in the gap can weigh heavily on the responses.", "r²SCAN+rVV10": 1.41, "r²SCAN": 1.34, "PBEsol": 1.31, "LDA": 1.39, "HSE06": 1.21}, {"member": "ZnS", "r²SCAN+rVV10": 0.28, "r²SCAN": 0.23, "PBEsol": 0.23, "LDA": 0.25, "HSE06": 0.21}], "agreement": {"margin": 0.015, "all methods": {"on_each_member's_sign": {"agree": 2, "disagree": 0}, "on_each_pair's_order": {"agree": 1, "disagree": 0}}, "r²SCAN against r²SCAN+rVV10": {"on_each_member's_sign": {"agree": 2, "disagree": 0}, "on_each_pair's_order": {"agree": 1, "disagree": 0}, "mean_difference": -0.06, "mean_absolute_difference_as_percent_of_the_mean_size": 7.1, "mean_absolute_difference_in_changes_between_members_as_percent_of_their_mean_size": 1.8}, "PBEsol against r²SCAN+rVV10": {"on_each_member's_sign": {"agree": 2, "disagree": 0}, "on_each_pair's_order": {"agree": 1, "disagree": 0}, "mean_difference": -0.075, "mean_absolute_difference_as_percent_of_the_mean_size": 8.9, "mean_absolute_difference_in_changes_between_members_as_percent_of_their_mean_size": 4.4}, "LDA against r²SCAN+rVV10": {"on_each_member's_sign": {"agree": 2, "disagree": 0}, "on_each_pair's_order": {"agree": 1, "disagree": 0}, "mean_difference": -0.025, "mean_absolute_difference_as_percent_of_the_mean_size": 3.0, "mean_absolute_difference_in_changes_between_members_as_percent_of_their_mean_size": 0.9}, "HSE06 against r²SCAN+rVV10": {"on_each_member's_sign": {"agree": 2, "disagree": 0}, "on_each_pair's_order": {"agree": 1, "disagree": 0}, "mean_difference": -0.135, "mean_absolute_difference_as_percent_of_the_mean_size": 16.0, "mean_absolute_difference_in_changes_between_members_as_percent_of_their_mean_size": 11.5}}}, {"quantity": "the wurtzite phase's d33 with its plane clamped, in pm/V", "methods_and_checks": [{"for": ["ZnO"], "about": "DFT, for one domain at 0 K, from structures that the learned potential PET-MAD proposed. Each functional has its own relaxations. Against measurements, the constants d of stress-free cells in r²SCAN+rVV10 had errors of +71 to +122% (2 values) in ZnO and its alloys."}, {"for": ["ZnS"], "about": "DFT, for one domain at 0 K, from structures that the learned potential PET-MAD proposed. Each functional has its own relaxations. This quantity wasn't checked against measurements in BeO or ZnS."}], "members": [{"member": "ZnO", "note": "Its own record lists a doubt. In PBEsol and LDA the wurtzite phase's gap is under 0.6 eV, where a functional's error in the gap can weigh heavily on the responses.", "r²SCAN+rVV10": 7.16, "r²SCAN": 6.85, "PBEsol": 6.81, "LDA": 6.54, "HSE06": 6.18}, {"member": "ZnS", "r²SCAN+rVV10": 1.97, "r²SCAN": 1.64, "PBEsol": 1.65, "LDA": 1.66, "HSE06": 1.56}], "agreement": {"margin": 0.05, "all methods": {"on_each_member's_sign": {"agree": 2, "disagree": 0}, "on_each_pair's_order": {"agree": 1, "disagree": 0}}, "r²SCAN against r²SCAN+rVV10": {"on_each_member's_sign": {"agree": 2, "disagree": 0}, "on_each_pair's_order": {"agree": 1, "disagree": 0}, "mean_difference": -0.32, "mean_absolute_difference_as_percent_of_the_mean_size": 7.0, "mean_absolute_difference_in_changes_between_members_as_percent_of_their_mean_size": 0.4}, "PBEsol against r²SCAN+rVV10": {"on_each_member's_sign": {"agree": 2, "disagree": 0}, "on_each_pair's_order": {"agree": 1, "disagree": 0}, "mean_difference": -0.335, "mean_absolute_difference_as_percent_of_the_mean_size": 7.3, "mean_absolute_difference_in_changes_between_members_as_percent_of_their_mean_size": 0.6}, "LDA against r²SCAN+rVV10": {"on_each_member's_sign": {"agree": 2, "disagree": 0}, "on_each_pair's_order": {"agree": 1, "disagree": 0}, "mean_difference": -0.465, "mean_absolute_difference_as_percent_of_the_mean_size": 10.2, "mean_absolute_difference_in_changes_between_members_as_percent_of_their_mean_size": 6.0}, "HSE06 against r²SCAN+rVV10": {"on_each_member's_sign": {"agree": 2, "disagree": 0}, "on_each_pair's_order": {"agree": 1, "disagree": 0}, "mean_difference": -0.695, "mean_absolute_difference_as_percent_of_the_mean_size": 15.2, "mean_absolute_difference_in_changes_between_members_as_percent_of_their_mean_size": 11.0}}}, {"quantity": "the wurtzite phase's thickness coupling kt², in %", "methods_and_checks": [{"for": ["ZnO"], "about": "DFT, for one domain at 0 K, from structures that the learned potential PET-MAD proposed. Each functional has its own relaxations. This quantity wasn't checked against measurements in ZnO."}, {"for": ["ZnS"], "about": "DFT, for one domain at 0 K, from structures that the learned potential PET-MAD proposed. Each functional has its own relaxations. This quantity wasn't checked against measurements in BeO or ZnS."}], "members": [{"member": "ZnO", "note": "Its own record lists a doubt. In PBEsol and LDA the wurtzite phase's gap is under 0.6 eV, where a functional's error in the gap can weigh heavily on the responses.", "r²SCAN+rVV10": 10.0, "r²SCAN": 9.1, "PBEsol": 7.8, "LDA": 8.4, "HSE06": 8.2}, {"member": "ZnS", "r²SCAN+rVV10": 0.7, "r²SCAN": 0.5, "PBEsol": 0.4, "LDA": 0.5, "HSE06": 0.4}], "agreement": {"margin": 0.15, "all methods": {"on_each_member's_sign": {"agree": 2, "disagree": 0}, "on_each_pair's_order": {"agree": 1, "disagree": 0}}, "r²SCAN against r²SCAN+rVV10": {"on_each_member's_sign": {"agree": 2, "disagree": 0}, "on_each_pair's_order": {"agree": 1, "disagree": 0}, "mean_difference": -0.55, "mean_absolute_difference_as_percent_of_the_mean_size": 10.3, "mean_absolute_difference_in_changes_between_members_as_percent_of_their_mean_size": 7.5}, "PBEsol against r²SCAN+rVV10": {"on_each_member's_sign": {"agree": 2, "disagree": 0}, "on_each_pair's_order": {"agree": 1, "disagree": 0}, "mean_difference": -1.25, "mean_absolute_difference_as_percent_of_the_mean_size": 23.4, "mean_absolute_difference_in_changes_between_members_as_percent_of_their_mean_size": 20.4}, "LDA against r²SCAN+rVV10": {"on_each_member's_sign": {"agree": 2, "disagree": 0}, "on_each_pair's_order": {"agree": 1, "disagree": 0}, "mean_difference": -0.9, "mean_absolute_difference_as_percent_of_the_mean_size": 16.8, "mean_absolute_difference_in_changes_between_members_as_percent_of_their_mean_size": 15.1}, "HSE06 against r²SCAN+rVV10": {"on_each_member's_sign": {"agree": 2, "disagree": 0}, "on_each_pair's_order": {"agree": 1, "disagree": 0}, "mean_difference": -1.05, "mean_absolute_difference_as_percent_of_the_mean_size": 19.6, "mean_absolute_difference_in_changes_between_members_as_percent_of_their_mean_size": 16.1}}}, {"quantity": "the wurtzite phase's C33, in GPa", "methods_and_checks": [{"for": ["ZnO"], "about": "DFT, for one domain at 0 K, from structures that the learned potential PET-MAD proposed. Each functional has its own relaxations. Against measurements, the stiffness of stress-free cells in r²SCAN+rVV10 had errors of −19 to +14% (5 values) in ZnO and its alloys."}, {"for": ["ZnS"], "about": "DFT, for one domain at 0 K, from structures that the learned potential PET-MAD proposed. Each functional has its own relaxations. This quantity wasn't checked against measurements in BeO or ZnS."}], "members": [{"member": "ZnO", "note": "Its own record lists a doubt. In PBEsol and LDA the wurtzite phase's gap is under 0.6 eV, where a functional's error in the gap can weigh heavily on the responses.", "r²SCAN+rVV10": 196.0, "r²SCAN": 195.0, "PBEsol": 193.0, "LDA": 212.0, "HSE06": 196.0}, {"member": "ZnS", "r²SCAN+rVV10": 141.0, "r²SCAN": 138.0, "PBEsol": 137.0, "LDA": 150.0, "HSE06": 132.0}], "agreement": {"margin": 1.5, "all methods": {"on_each_member's_sign": {"agree": 2, "disagree": 0}, "on_each_pair's_order": {"agree": 1, "disagree": 0}}, "r²SCAN against r²SCAN+rVV10": {"on_each_member's_sign": {"agree": 2, "disagree": 0}, "on_each_pair's_order": {"agree": 1, "disagree": 0}, "mean_difference": -2.0, "mean_absolute_difference_as_percent_of_the_mean_size": 1.2, "mean_absolute_difference_in_changes_between_members_as_percent_of_their_mean_size": 3.6}, "PBEsol against r²SCAN+rVV10": {"on_each_member's_sign": {"agree": 2, "disagree": 0}, "on_each_pair's_order": {"agree": 1, "disagree": 0}, "mean_difference": -3.5, "mean_absolute_difference_as_percent_of_the_mean_size": 2.1, "mean_absolute_difference_in_changes_between_members_as_percent_of_their_mean_size": 1.8}, "LDA against r²SCAN+rVV10": {"on_each_member's_sign": {"agree": 2, "disagree": 0}, "on_each_pair's_order": {"agree": 1, "disagree": 0}, "mean_difference": 12.5, "mean_absolute_difference_as_percent_of_the_mean_size": 7.4, "mean_absolute_difference_in_changes_between_members_as_percent_of_their_mean_size": 12.7}, "HSE06 against r²SCAN+rVV10": {"on_each_member's_sign": {"agree": 2, "disagree": 0}, "on_each_pair's_order": {"agree": 1, "disagree": 0}, "mean_difference": -4.5, "mean_absolute_difference_as_percent_of_the_mean_size": 2.7, "mean_absolute_difference_in_changes_between_members_as_percent_of_their_mean_size": 16.4}}}]}